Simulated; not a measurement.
{"formula": "Li2BaCu2P2", "space_group": "R-3m", "property": "optical response and colour of a metal", "method": {"name": "r²SCAN", "program": "dft", "known_error": "In our tests on 21 metals, its reflectance near 633 nm missed the measured one by 4 percentage points in the median, but by 19 to 28 in copper, TiN and AuAl₂, and in an earlier test by 38 in VN."}, "notes": ["The spectrum is that of independent particles, without local fields or spin–orbit coupling. The free electrons' damping isn't calculated, but taken as 0.1 eV. The transitions between bands are smeared by 0.1 eV, and their lifetimes, which would smooth peaks and dips, are left out.", "A reflectance is a flat surface's at normal incidence, and the colour is that of its mirror reflection in daylight. They and ε are means over polarisations. The film is free-standing and has that mean ε, and the sunlight is AM1.5G. The sphere is far smaller than the wavelength, and a value for a range is a mean over photon energy. The dip is the lowest clear local minimum from 390 to 750 nm, and its place is only rough.", "r²SCAN puts the filled d bands of Cu too high, so any transitions from them begin too low, in a true metal by some tenths of an eV.", "The lowest plasmon is taken as the first energy at which ε₁ rises through zero with an ε₂ under 2, or under 5 if that zero is sharp. The strongest peak of energy loss can lie far higher."], "values": {"unscreened_plasma_energy_of_free_electrons_eV": 2.31, "least_unscreened_plasma_energy_over_polarisations_eV": 1.84, "polarisation_of_plasmon_and_onset": "across c", "lowest_plasmon_eV": 0.78, "interband_onset_eV": null, "width_of_clear_window_above_plasmon_eV": 0.36, "reflectance_percent": {"450 nm": 30, "550 nm": 33, "633 nm": 33, "650 nm": 32}, "permittivity_at_633_nm": {"ε1": 8.9, "ε2": 7.3}, "dip_in_reflectance": {"wavelength_nm": 460, "reflectance_percent": 30}, "interband_ε2": {"0.5 eV": 1.9, "0.75 eV": 0.14, "1 eV": 0.13, "1.25 eV": 2.7, "1.5 eV": 6.6, "2 eV": 7.4, "3 eV": 8.4, "5 eV": 8.4}, "colour_CIELAB": {"L*": 64, "a*": -2, "b*": 3, "C*": 3}, "sunlight_absorbed_by_an_opaque_piece_percent": 67, "daylight_through_a_10_nm_film_percent": 45, "width_of_hyperbolic_range_eV": 0.08, "absorption_of_a_small_sphere_in_water_um2_per_um3": {"400 to 700 nm": 10, "700 to 1350 nm": 2.7}, "mean_interband_ε2_from_800_to_2500_nm": 1.9}, "structure": {"cell": {"a": 4.09, "c": 25.208}, "sites": [["Li", "6c", 0, 0, 0.1394], ["Ba", "3a", 0, 0, 0], ["Cu", "6c", 0, 0, 0.4317], ["P", "6c", 0, 0, 0.2412]], "relaxed_in": "r²SCAN", "starting_structure": "a guess, made by putting other elements into another crystal's structure, and relaxing or resizing it with learned potentials"}, "ground_state": {"method": "r²SCAN", "program": "dft", "energy_above_hull_meV_per_atom": 0, "magnetic_order": "none"}, "notes_on_the_results": {"notes": ["The free electrons' plasma energy is 2.31 eV (2.5 across c and 1.8 along c). The plasmon is given for light polarised across c, where the crystal conducts best. With the transitions between bands, the lowest plasmon lies at 0.78 eV, where that polarisation's ε₁ rises through zero and ε₂, with the free electrons' part, is 1.5. By axis, the lowest plasmons are: 0.78 eV across c and 0.60 eV along c.", "Up to 8 eV, the mean ε₂ of the transitions between bands has local peaks of 8.2 at 2.4 eV, 10 at 3.6 eV and 9.1 at 5.3 eV. For light polarised across c, the ε₂ of the transitions between bands is already over 1 at 0.3 eV, the lowest energy that is looked at, so no onset is given. But it falls under 1 higher up. Counting only energies below 5 eV, it stays there longest from 0.62 eV, and that stretch ends at 1.14 eV. It stays under 1 from the plasmon up to 1.14 eV, which is a clear window of 0.36 eV.", "At 633 nm, depending on the polarisation, it reflects 35% across c and 28% along c, a contrast of 6 points by the unrounded values.", "Between 0.5 and 5 eV, a small sphere of it in water absorbs with its most prominent peak at 0.71 eV, where its cross-section for each volume is 24 μm² per μm³ and ε is −3.0 + 2.1i for the polarisation that absorbs most. By 5 eV that cross-section has risen further, to 40. The sphere's plasmon needs ε₁ near −3.5 and a small ε₂.", "From 0.65 eV to 0.73 eV the crystal is hyperbolic: ε₁ is negative for one polarisation and positive for another, and in both larger in size than ε₂. The loss matters least at 0.68 eV, where ε is −4.6 + 2.4i across c and 2.3 + 1.1i along c. Its lower end is set by the positive ε₁, and just beyond it ε is 1.2 + 1.3i along c. Its upper end is set by the negative ε₁, and just beyond it ε is −1.6 + 1.8i across c."]}, "run_times": {"this_property": ["r²SCAN single point with independent-particle optics (7 atoms, 578 k-points, 289-point k-mesh for the optics, 75 bands, k·p interpolation between the k-points): 86 s on 4 vCPUs (Intel Xeon)."]}}